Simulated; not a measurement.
{"formula": "GaN", "space_group": "F-43m", "property": "relaxed structure and ground state", "method": {"name": "r²SCAN0", "program": "dft", "in_general": "The crystal is relaxed with density functional theory in a plane-wave PAW code, using r²SCAN0, a hybrid of r²SCAN with a quarter of exact exchange, with spin. DFT starts from a learned potential's guess (PET-MAD or PET-OMat) where that lies near the starting structure, and from the starting structure too where the guess goes far. A few collinear magnetic orders are tried wherever a moment survives, and the relaxation keeps the starting symmetry unless such an order lowers it. All this is at 0 K, for perfectly ordered crystals, without zero-point energy, spin–orbit coupling, a Hubbard U or long-range dispersion forces. Here r²SCAN relaxes each crystal first and searches its magnetic orders. r²SCAN0 then relaxes it again on a coarser k-mesh, and its energy is corrected to the usual mesh by the change that r²SCAN shows between the two. In HSE06, where we tested it, that leaves an error of about 2 meV per atom in an insulator, and up to 20 in a metal. Where both functionals give a crystal no moments and a gap of over 0.15 eV, and r²SCAN shows that the coarser mesh displaces its structure, that is corrected in the same way."}, "structure": {"cell": {"a": 4.471}, "sites": [["Ga", "4a", 0, 0, 0], ["N", "4c", 0.25, 0.25, 0.25]], "relaxed_in": "r²SCAN0", "starting_structure": "a calculated one from the Open Quantum Materials Database", "before_relaxation": {"space_group": "F-43m", "cell": {"a": 4.516}, "sites": [["Ga", "4a", 0, 0, 0], ["N", "4c", 0.25, 0.25, 0.25]]}}, "values": {"volume_Å3_per_atom": 11.17, "density_g_per_cm3": 6.22, "formation_energy_eV_per_atom": -0.698, "band_gap_eV": 4.12, "least_direct_gap_eV": 4.12, "magnetic_order": "none"}, "notes_on_the_results": {"notes": ["Relaxed GaN: space group F-43m, 2 atoms in the primitive cell, 11.17 Å³ per atom, 6.22 g/cm³", "Neighbours: Ga has 4 N at 1.94 Å [GaN₄ tetrahedron]. N has 4 Ga at 1.94 Å. The shortest Ga–Ga distance is 3.16 Å.", "Formation energy: −0.698 eV per atom, from α-Ga (space group Cmce) and N₂ molecules.", "Magnetism: no moments.", "r²SCAN had relaxed the crystal to 11.37 Å³ per atom.", "Band gap (r²SCAN0): 4.12 eV, direct, at Γ. On this structure r²SCAN's gap is 2.29 eV, and direct."]}, "run_times": {"this_calculation": ["r²SCAN single point, 4 runs (2 atoms): from 1 s (12×12×12 k-mesh) to 2 s (6×6×6 k-mesh) on 4 vCPUs, summing to 7 s.", "r²SCAN relaxation (2 atoms, 7×7×7 k-mesh, 2 steps): 1 s on 4 vCPUs (Intel Xeon).", "r²SCAN0 relaxation (2 atoms, 6×6×6 k-mesh, 4 steps): 21 s on 16 vCPUs (AMD EPYC).", "r²SCAN single point with band energies, 2 runs (2 atoms, 7×7×7 k-mesh): 2 s (bands at 2 k-points) and 3 s (bands at 96 k-points) on 4 vCPUs (AMD EPYC).", "r²SCAN0 single point (2 atoms, 7×7×7 k-mesh): 2 s on 16 vCPUs (AMD EPYC).", "Together these used 7.0 vCPU-minutes."]}}